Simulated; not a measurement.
{"formula": "Ag5PuBr12", "space_group": "C2/m", "property": "relaxed structure and formation energy", "method": {"name": "r²SCAN+rVV10", "program": "dft", "known_error": "On compounds of Pa to Cm in our tests, with or without rVV10, it missed over 50 measured formation enthalpies by 0.07 to 0.08 eV per atom and 147 volumes by 2.2% on average."}, "notes": ["A learned potential took the relaxation's first steps, and DFT finished it. No distortion of lower symmetry was looked for, except any that an order of spins or orbitals brings, so the crystal may be unstable against one.", "The values with spin–orbit coupling rest on a further run, with no atom moved and the spins started along c. All the others leave it out. With Pa to Cm we haven't tested the coupling's effect on the formation energy against measurement, and it can differ much between functionals and between programs.", "The hull is built from a list of measured and predicted phases of these elements, in the same method. Most of those were relaxed by a learned potential and then loosely by DFT, which in a few left the potential's cell as it was.", "In our tests the cohesive energies of 22 transition metals missed by 0.4 eV per atom on average, and a compound carries its elements' errors in proportion.", "In our tests the cohesive energies of Th to Cm missed by up to 1 eV per atom.", "The density takes Pu's mass number as 244.", "A label such as Ag1 counts that element's sites, in the structure's order.", "The formation energy is relative to fcc Ag, distorted δ-Pu (not its usual form, antiferromagnetic in r²SCAN+rVV10, unlike the real metal) and solid Br₂.", "Our list of phases has no other structure of this formula, so none was compared.", "A partly filled 5f shell has several states in r²SCAN, and a calculation can end in one that is up to 0.1 eV per atom above the lowest, with another gap and another ranking of the magnetic orders.", "The moments on plutonium are the spins alone, without the orbital moment, which opposes the spin and is usually as large or larger. The real moments on plutonium, and their order, may be quite different, or they may vanish. With five 5f electrons plutonium's real moment is about 1 μB at most, and with six it is zero, so a larger spin here doesn't mean a larger real moment.", "Plutonium has no stable isotope, so this crystal is radioactive.", "Whether the band gap is direct is left open, since the calculated cell, of 36 atoms, is nearly 6 copies of a smaller one, whose bands it folds together. r²SCAN puts the filled 5f levels of plutonium too high and the empty ones too low, so the real gap may be much wider than r²SCAN's, as it was by 1.5 to 2 eV in our tests of three dioxides.", "r²SCAN+rVV10 can choose the wrong magnetic order, or give one to a crystal that really has none."], "caution": "Some of these results are doubtful; see the notes after them.", "structure": {"cell": {"a": 6.688, "b": 12.122, "c": 12.561, "beta": 97.3}, "sites": [["Ag", "2a", 0, 0, 0], ["Ag", "4g", 0, 0.3332, 0], ["Ag", "4h", 0, 0.1621, 0.5], ["Pu", "2d", 0, 0.5, 0.5], ["Br", "4i", 0.1391, 0, 0.3634], ["Br", "4i", 0.2788, 0, 0.877], ["Br", "8j", 0.129, 0.3365, 0.3686], ["Br", "8j", 0.222, 0.1672, 0.1238]], "relaxed_in": "r²SCAN+rVV10", "before_relaxation": {"source": "a calculated one from the Alexandria database", "space_group": "C2/m", "cell": {"a": 6.778, "b": 12.567, "c": 13.506, "beta": 97.81}, "sites": [["Ag", "2a", 0, 0, 0], ["Ag", "4g", 0, 0.333, 0], ["Ag", "4h", 0, 0.1484, 0.5], ["Pu", "2d", 0, 0.5, 0.5], ["Br", "4i", 0.1538, 0, 0.3644], ["Br", "4i", 0.2773, 0, 0.8855], ["Br", "8j", 0.1404, 0.3414, 0.3823], ["Br", "8j", 0.2228, 0.1668, 0.115]]}}, "values": {"formation_energy_eV_per_atom": -0.668, "energy_above_hull_meV_per_atom": 29, "cohesive_energy_eV_per_atom": 2.74, "band_gap_eV": 0.13, "density_g_per_cm3": 5.73, "volume_Å3_per_atom": 28.06, "magnetic_order": "antiferromagnetic", "kind_of_order_is_decided_in_this_method": true, "net_moment_μB_per_formula_unit": 0.0, "formation_energy_with_spin_orbit_eV_per_atom": -0.672, "band_gap_with_spin_orbit_eV": 0.12, "dimensions_of_bonding": 2, "is_polar": false, "nearest_neighbours_Å": {"Ag–Br": 2.57, "Pu–Br": 2.78}, "neighbours": {"Ag1 and Ag2": "6 Br at 2.57 to 2.85 Å [AgBr₆ octahedron, uneven bonds]", "Ag3": "6 Br (2 at 2.80, 2 at 2.84 and 2 at 2.88 Å) [AgBr₆ octahedron, angles 86 to 92°]", "Pu": "6 Br (2 at 2.78 and 4 at 2.79 Å) [PuBr₆ octahedron, angles 87 to 93°]", "Br1 and Br3": "1 Pu at 2.78 to 2.79 Å and 2 Ag at 2.80 to 2.88 Å", "Br2 and Br4": "3 Ag at 2.57 to 2.85 Å"}, "shortest_distances_of_other_pairs_Å": {"Ag–Pu": 3.88, "Ag–Ag": 3.91}, "lowest_mixture_of_other_formulas": [{"formula": "Ag3Br4", "space_group": "C2/m", "share_of_atoms": 0.648, "formation_energy_eV_per_atom": -0.397, "structure_is_by_analogy": true}, {"formula": "PuBr4", "space_group": "C2/c", "share_of_atoms": 0.278, "formation_energy_eV_per_atom": -1.583, "structure_is_by_analogy": true}, {"formula": "Br2", "share_of_atoms": 0.074}], "energy_above_that_mixture_meV_per_atom": 29}, "notes_on_the_results": {"notes": ["Through their 6 Br, Ag1 and Ag2 each share edges with 6 Ag. Through its 6 Br, Ag3 shares edges with 3 Ag and 3 Pu. Through its 6 Br, Pu shares edges with 6 Ag.", "The strongest bonds, judged by their lengths, form layers, and the shortest contact between those is Br–Br at 3.73 Å.", "Spin–orbit coupling changes the gap by at most a third, and on average narrows the direct gaps by under a third of the least one, so the bands are taken not to be inverted by it. Its band edges weren't searched for again with spin–orbit coupling, so its gap with that may be too wide."]}, "run_times": {"relaxation_and_ground_state": ["The learned potential PET-OMat, first guess at the structure, which DFT may not use (18 atoms): 13 s on 4 vCPUs (AMD EPYC).", "r²SCAN+rVV10 single point, 23 runs (spin-polarised): from 30 s (18 atoms, 60 k-points, light settings) to 7.8 min (36 atoms, 40 k-points, light settings) on 16 vCPUs, summing to 58 min.", "r²SCAN+rVV10 relaxation, 3 runs (spin-polarised): from 7.1 min (36 atoms, 20 k-points, 9 steps) to 25 min (18 atoms, 75 k-points, 16 steps) on 16 vCPUs, summing to 43 min.", "r²SCAN+rVV10 relaxation, 2 runs (18 atoms, spin-polarised): 9.6 min (90 k-points, 4 steps) and 27 min (192 k-points, 7 steps) on 32 vCPUs (Intel Xeon).", "r²SCAN+rVV10 relaxation, with its SCF unconverged, 2 runs (18 atoms, spin-polarised): 3.4 min (90 k-points) and 3.8 min (192 k-points) on 16 vCPUs (AMD EPYC).", "r²SCAN+rVV10 single point with band energies, 3 runs (36 atoms, spin-polarised): from 2.5 min (12 k-points, bands at 12 k-points) to 14 min (96 k-points, bands at 80 k-points) on 16 vCPUs (Intel Xeon), summing to 26 min.", "r²SCAN+rVV10+SOC single point with band energies (36 atoms, 12 k-points, bands at 12 k-points): 51 min on 16 vCPUs (Intel Xeon).", "Together these used 69 vCPU-hours."]}}